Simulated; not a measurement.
{"subject": "A step of wet etching: the B–F bond of [B(OH)₂F–F]⁻, attacked in water by water, helped by HF, with 3 further water molecules", "context": "The molecule can be a dissolved product of etching. The etchant is met in dilute HF. Clusters and etchants are crossed systematically, so this needn't be a workable etch, and one step's rate isn't a film's etch rate.", "cluster_smiles": "O[B-:1](O)(F)[F:2]", "etchant_smiles": "[OH2:3].F", "numbered_atoms": "1 is the centre, 2 leaves it, and 3 or an atom like it attacks. Protons on N, O, S and halogens are free to move, so the names are of the starting forms.", "total_charge": -1, "method": {"search": "A learned potential (OrbMol-v2), with a correction for the solvent that we fitted to DFT, searched at random for the complexes, intermediates and saddles, with protons passing directly or by way of the other molecules. It kept only paths on which the named etchant breaks the named bond, though a water may bind the centre too, and which leave the cluster's other bonds whole. So an attack by another of the molecules, on another bond or on a capping group may be faster. Most of that search ran on a quicker network that we taught to copy the potential, which then refined the lowest. All structures are closed shells, so no path by way of radicals, or of the solid's own electrons and holes, was searched.", "structures_and_vibrations": "B3LYP-D4 in PySCF, in a C-PCM continuum of water with SMD's radii (but at least 2 Å for metals), then converged the lowest candidates, followed each saddle downhill to both its ends by relaxations in short steps, and gave the vibrations, by differences of its forces. Its basis is def2-SVP on H to F, and def2-TZVP on heavier atoms without the main groups' f functions, with diffuse functions on N, chalcogens and halogens. Every structure, vibration and energy here is from DFT or beyond. ", "energies": "Final energies are single points by PySCF, in the def2-TZVPD basis with density fitting, in SMD's continuum of water at 25 °C, with SMD18's radii for Br and I and at least 2 Å for each metal. Elements past Kr have def2's scalar-relativistic core potentials, and there is no other relativity, no spin–orbit coupling and no counterpoise correction. The second continuum is C-PCM, with 1.2 times the van der Waals radii (1.32 Å for H, and at least 2.4 Å for metals) and no surface tensions. The values in a vacuum are on the same structures. There most ions with two or more negative charges don't bind their last electrons, which only the basis holds in. CCSD(T) is a composite estimate of its basis limit in a vacuum, with ωB97M-V's solvation energy added: Hartree–Fock in quadruple zeta, MP2's correlation extrapolated from triple and quadruple zeta (both by PySCF), and Psi4's DLPNO-CCSD(T) less its local MP2 in triple zeta, with its normal cut-offs, but for a tight one on pairs and looser ones on triples. The bases are jun-cc-pV(n+d)Z for H, B to F and Al to Cl, cc-pwCVnZ for the d block, and aug-cc-pwCVnZ less its highest diffuse shell for the heavier p block, with core potentials from Cu on. The d block's outer cores and the heavier p block's d shells are correlated, and other cores are frozen. On 14 small reactions of ours, the local approximation was 0.014 eV (0.6% of their mean size) from canonical CCSD(T) on average, and at most 0.04 eV (3%), and bound every complex a little too weakly.", "charges_and_bond_orders": "Charges, Wiberg's bond orders (both in intrinsic atomic orbitals) and frontier levels are ωB97M-V's in SMD. Atoms are numbered by their lines in that point's own structure, and angles are in degrees.", "free_energies": "A free energy adds to each method's energy the zero-point and thermal terms of a rigid rotor and harmonic oscillator, with Grimme's free-rotor entropy for soft modes, at 1 mol/L. Each state is the lowest arrangement that was found for it, with no symmetry number or entropy of conformers, so values are for one bond. Changes of conformer and of hydrogen bonds, the moves of protons away from an intermediate's centre or within the reactants' and products' complexes, and a metal's uptake of water are all taken to be fast.", "barriers_and_rates": "The barrier is the largest rise in free energy along the path, from the separate reactants, their complex, or any intermediate that is reached before that rise's top. B3LYP-D4, with estimated thermal terms, judges which minima off the path are so reached. But where such a minimum seemed deep enough to raise the barrier, and its way in lay within about 30 kJ/mol of that top, ωB97M-V at 25 °C settles it for all methods. Every method's barrier is along the path that is lowest by ωB97M-V, which needn't be its own lowest. Rates are Eyring's, with no tunnelling or recrossing. The continuum is that of pure water at 25 °C at every temperature, which is a rough stand-in for a hot or concentrated bath, and its own entropy is counted in the energy. Bringing molecules together costs a gas's entropy here, so a barrier from the separate reactants probably grows too fast with temperature, by roughly 15 kJ/mol in 100 K, and these rates give no reliable activation energy."}, "known_errors": "These calculations missed their check against measurements, in every method. On 31 measured rates of molecules in water, ωB97M-V's barriers are 13 kJ/mol (17%) off on average, which is over a hundredfold in rate. It orders 49 of 53 clearly different pairs of molecules' rates rightly, but its differences are about as far off as the measured ones are large. Against 19 etch rates of Si, Ge and their compounds, each taken as one site's barrier, it's 27 kJ/mol (30%) off, and orders only 16 of 21 clear pairs rightly, so it doesn't predict selectivities. Its 22 activation energies are 30 kJ/mol (51%) too low on average. No molecule tested an oxidation, fluoride's attack on Si, or any bond of Si or Ge but Si–O, and nothing tested HfO₂, ZrO₂, a low-k film or any III–V compound but AlN. For four reactions of fluoroborates, ωB97M-V's barriers are 16 kJ/mol (17%) off on average. Water's own path also runs in such a bath, so a barrier above water's doesn't mean that this etchant slows the step. In our own tests, three new searches in place of the one, with an earlier and less thorough way of following them up, moved 102 barriers by 4 kJ/mol (6%) on average, 13 of them by over 10, and by at most 26. Converging and vibrating the structures again in a triple-zeta basis on every atom moved 21 smaller cases' barriers by 1.2 kJ/mol (1.4%) on average, and by at most 4. The forces leave out the grid's response. Adding it, on a finer grid, moved 34 structures' free energies by 0.3 kJ/mol on average (0.4% of a typical barrier), and by at most 3.", "separate_reactants": {"about": "The zero of every level is the cluster alone at 1 mol/L, and the etchant together with its waters at 1 mol/L, each in the continuum.", "cluster": {"centre": "B2", "centre's_charge": 1.02, "centre's_neighbours": [{"atoms": "B2–F5", "group": "F, which leaves", "length_ang": 1.452, "bond_order": 0.67, "charge": -0.56, "hydrogen_bonds_accepted": 0}, {"atoms": "B2–O1", "group": "OH", "length_ang": 1.444, "bond_order": 0.82, "charge": -0.84, "hydrogen_bonds_accepted": 0, "angle_from_the_leaving_atom": 111}, {"atoms": "B2–O3", "group": "OH", "length_ang": 1.444, "bond_order": 0.82, "charge": -0.84, "hydrogen_bonds_accepted": 0, "angle_from_the_leaving_atom": 111}, {"atoms": "B2–F4", "group": "F", "length_ang": 1.452, "bond_order": 0.67, "charge": -0.56, "hydrogen_bonds_accepted": 0, "angle_from_the_leaving_atom": 104}], "highest_filled_eV": -10.565, "lowest_empty_eV": 0.765}, "etchant_with_its_waters": {"molecules": "HF + 4 H₂O", "highest_filled_eV": -11.544, "imaginary_modes_counted_as_real_per_cm": ["13i"]}}, "mechanism": "dissociative: the bond breaks before the new group binds", "lowest_path_found": [{"point": "the reactants' complex", "molecules": "BH₃O₂F₂ + F⁻ + 4 H₂O", "free_energy_at_25_C_kJ_per_mol": {"ωB97M-V": 14.7, "PBE0-D3(BJ)": 11.4, "r²SCAN-D4": 3.4, "LC-ωPBE-D3(BJ)": 19.5, "CCSD(T)": 16.5, "ωB97M-V in C-PCM": 7.6}, "energy_without_thermal_terms_by_ωB97M-V_kJ_per_mol": -50.6, "centre": "B2", "centre's_charge": 1.03, "centre's_neighbours": [{"atoms": "B2–F5", "group": "F, which leaves", "length_ang": 1.41, "bond_order": 0.72, "charge": -0.52, "hydrogen_bonds_accepted": 0}, {"atoms": "B2–O1", "group": "OH", "length_ang": 1.43, "bond_order": 0.84, "charge": -0.8, "hydrogen_bonds_accepted": 1, "angle_from_the_leaving_atom": 110}, {"atoms": "B2–O3", "group": "OH₂", "length_ang": 1.527, "bond_order": 0.62, "charge": -0.66, "hydrogen_bonds_accepted": 0, "angle_from_the_leaving_atom": 106}, {"atoms": "B2–F4", "group": "F", "length_ang": 1.418, "bond_order": 0.72, "charge": -0.52, "hydrogen_bonds_accepted": 0, "angle_from_the_leaving_atom": 110}]}, {"point": "saddle 1", "what": "Between the two ends of its descents, B2–F5 breaks and H16 moves from O8 to F5.", "unstable_mode_per_cm": "244i", "that_mode_mostly_changes": ["B2–F5"], "free_energy_at_25_C_kJ_per_mol": {"ωB97M-V": 61.0, "PBE0-D3(BJ)": 59.0, "r²SCAN-D4": 44.2, "LC-ωPBE-D3(BJ)": 70.0, "CCSD(T)": 70.1, "ωB97M-V in C-PCM": 62.0}, "energy_without_thermal_terms_by_ωB97M-V_kJ_per_mol": -6.9, "centre": "B2", "centre's_charge": 1.0, "centre's_neighbours": [{"atoms": "B2–F5", "group": "F, which leaves", "length_ang": 2.004, "bond_order": 0.25, "charge": -0.61, "hydrogen_bonds_accepted": 2}, {"atoms": "B2–O1", "group": "OH", "length_ang": 1.378, "bond_order": 0.97, "charge": -0.8, "hydrogen_bonds_accepted": 0, "angle_from_the_leaving_atom": 100}, {"atoms": "B2–O3", "group": "OH", "length_ang": 1.378, "bond_order": 0.96, "charge": -0.8, "hydrogen_bonds_accepted": 0, "angle_from_the_leaving_atom": 100}, {"atoms": "B2–F4", "group": "F", "length_ang": 1.38, "bond_order": 0.77, "charge": -0.49, "hydrogen_bonds_accepted": 0, "angle_from_the_leaving_atom": 96}], "other_changing_bonds": [{"atoms": "F5–H16", "length_ang": 1.415, "bond_order": 0.21}, {"atoms": "O8–H16", "length_ang": 1.044, "bond_order": 0.62}]}, {"point": "intermediate 1", "what": "an intermediate with the bond broken and nothing in its place", "molecules": "BH₂O₂F + HF₂⁻ + 4 H₂O", "free_energy_at_25_C_kJ_per_mol": {"ωB97M-V": 36.0, "PBE0-D3(BJ)": 29.9, "r²SCAN-D4": 23.9, "LC-ωPBE-D3(BJ)": 43.6, "CCSD(T)": 39.7, "ωB97M-V in C-PCM": 29.7}, "energy_without_thermal_terms_by_ωB97M-V_kJ_per_mol": -24.5, "centre": "B2", "centre's_charge": 1.05, "centre's_neighbours": [{"atoms": "B2–F5", "group": "FH, which leaves", "length_ang": 3.871, "bond_order": 0, "charge": -0.6, "hydrogen_bonds_accepted": 1}, {"atoms": "B2–O1", "group": "OH", "length_ang": 1.358, "bond_order": 1.02, "charge": -0.76, "hydrogen_bonds_accepted": 1, "angle_from_the_leaving_atom": 92}, {"atoms": "B2–O3", "group": "OH", "length_ang": 1.348, "bond_order": 1.07, "charge": -0.77, "hydrogen_bonds_accepted": 0, "angle_from_the_leaving_atom": 74}, {"atoms": "B2–F4", "group": "F", "length_ang": 1.364, "bond_order": 0.81, "charge": -0.47, "hydrogen_bonds_accepted": 0, "angle_from_the_leaving_atom": 107}]}, {"point": "saddle 2", "what": "Between the two ends of its descents, B2–O9 forms and H15 moves from F5 to F7.", "unstable_mode_per_cm": "194i", "that_mode_mostly_changes": ["B2–O9"], "free_energy_at_25_C_kJ_per_mol": {"ωB97M-V": 46.2, "PBE0-D3(BJ)": 47.2, "r²SCAN-D4": 35.5, "LC-ωPBE-D3(BJ)": 57.5, "CCSD(T)": 52.6, "ωB97M-V in C-PCM": 42.3}, "energy_without_thermal_terms_by_ωB97M-V_kJ_per_mol": -16.8, "centre": "B2", "centre's_charge": 1.0, "centre's_neighbours": [{"atoms": "B2–F5", "group": "FH, which leaves", "length_ang": 3.481, "bond_order": 0, "charge": -0.6, "hydrogen_bonds_accepted": 2}, {"atoms": "B2–O1", "group": "OH", "length_ang": 1.388, "bond_order": 0.93, "charge": -0.76, "hydrogen_bonds_accepted": 1, "angle_from_the_leaving_atom": 82}, {"atoms": "B2–O3", "group": "OH", "length_ang": 1.376, "bond_order": 0.98, "charge": -0.78, "hydrogen_bonds_accepted": 0, "angle_from_the_leaving_atom": 47}, {"atoms": "B2–F4", "group": "F", "length_ang": 1.376, "bond_order": 0.78, "charge": -0.48, "hydrogen_bonds_accepted": 0, "angle_from_the_leaving_atom": 162}, {"atoms": "B2–O9", "group": "OH₂", "length_ang": 2.05, "bond_order": 0.26, "charge": -0.71, "hydrogen_bonds_accepted": 0, "angle_from_the_leaving_atom": 88}], "other_changing_bonds": [{"atoms": "F5–H15", "length_ang": 1.139, "bond_order": 0.41}, {"atoms": "F7–H15", "length_ang": 1.148, "bond_order": 0.4}], "other_imaginary_modes_counted_as_real_per_cm": ["55i"]}, {"point": "the products' complex", "molecules": "BH₄O₃F + HF + F⁻ + 3 H₂O", "free_energy_at_25_C_kJ_per_mol": {"ωB97M-V": 37.5, "PBE0-D3(BJ)": 31.1, "r²SCAN-D4": 22.6, "LC-ωPBE-D3(BJ)": 38.2, "CCSD(T)": 42.5, "ωB97M-V in C-PCM": 31.4}, "energy_without_thermal_terms_by_ωB97M-V_kJ_per_mol": -24.7, "centre": "B2", "centre's_charge": 0.98, "centre's_neighbours": [{"atoms": "B2–F5", "group": "FH, which leaves", "length_ang": 3.312, "bond_order": 0, "charge": -0.6, "hydrogen_bonds_accepted": 1}, {"atoms": "B2–O1", "group": "OH", "length_ang": 1.463, "bond_order": 0.75, "charge": -0.72, "hydrogen_bonds_accepted": 1}, {"atoms": "B2–O3", "group": "OH", "length_ang": 1.426, "bond_order": 0.88, "charge": -0.81, "hydrogen_bonds_accepted": 0}, {"atoms": "B2–F4", "group": "F", "length_ang": 1.421, "bond_order": 0.72, "charge": -0.52, "hydrogen_bonds_accepted": 0}, {"atoms": "B2–O8", "group": "OH₂", "length_ang": 1.54, "bond_order": 0.61, "charge": -0.65, "hydrogen_bonds_accepted": 0}]}], "barrier": {"at_25_C_kJ_per_mol": {"ωB97M-V": 61.0, "PBE0-D3(BJ)": 59.0, "r²SCAN-D4": 44.2, "LC-ωPBE-D3(BJ)": 70.0, "CCSD(T)": 70.1, "ωB97M-V in C-PCM": 62.0}, "range_over_the_methods_kJ_per_mol": 25.9, "that_range_as_percent_of_ωB97M-V's_barrier": 42, "by_ωB97M-V_it_runs": "from the separate reactants to saddle 1", "its_parts_by_ωB97M-V_kJ_per_mol": {"energy_in_a_vacuum": -87.8, "the_continuum": 80.9, "zero_point_energy": 12.5, "thermal_enthalpy": -3.8, "minus_T_times_entropy": 59.3}, "the_same_rise_by_the_structures'_B3LYP-D4_kJ_per_mol": 51.8}, "rates": [{"celsius": 25, "barrier_by_ωB97M-V_kJ_per_mol": 61.0, "log10_of_the_rate_per_second_with_1_mol_per_L_of_etchant": {"ωB97M-V": 2.1, "PBE0-D3(BJ)": 2.5, "r²SCAN-D4": 5.1, "LC-ωPBE-D3(BJ)": 0.5, "CCSD(T)": 0.5, "ωB97M-V in C-PCM": 1.9}, "log10_of_the_dilute_rate_constant_from_the_separate_reactants_by_ωB97M-V_L_per_mol_s": 2.1}, {"celsius": 80, "barrier_by_ωB97M-V_kJ_per_mol": 72.0, "log10_of_the_rate_per_second_with_1_mol_per_L_of_etchant": {"ωB97M-V": 2.2, "PBE0-D3(BJ)": 2.5, "r²SCAN-D4": 4.7, "LC-ωPBE-D3(BJ)": 0.9, "CCSD(T)": 0.9, "ωB97M-V in C-PCM": 2.1}}], "net_reaction": {"about": "That bond's reaction with the neutral reagent, between separate molecules in the continuum with no explicit water, each at 1 mol/L but for water, which is pure. Against eight measured equilibria, ωB97M-V's net reactions are 28 kJ/mol (109%) too favourable for the four in which HF replaces a borate's OH, and 6 (47%) off on average for the rest. Against the NBS tables (Wagman et al., J. Phys. Chem. Ref. Data 11, Suppl. 2, 1982), ωB97M-V in SMD hydrates a lone HF 14 kJ/mol (43%) too weakly, and a water 4 kJ/mol (16%) too strongly, which by itself makes the side with HF too high.", "smiles": "O + O[B-](O)(F)F >> F + O[B-](O)(O)F", "free_energy_at_25_C_kJ_per_mol": {"ωB97M-V": 54.4, "PBE0-D3(BJ)": 53.8, "r²SCAN-D4": 56.4, "LC-ωPBE-D3(BJ)": 54.5, "CCSD(T)": 53.7, "ωB97M-V in C-PCM": 57.0}, "energy_without_thermal_terms_by_ωB97M-V_kJ_per_mol": 61.6}, "other_saddles_or_held_points": {"about": "These are the structures' own B3LYP-D4 energies, with no thermal terms, above the reactants' complex. None is on the paths above.", "list": [{"between": ["the products' complex", "an intermediate with the bond broken and nothing in its place"], "is_a_saddle": true, "energy_kJ_per_mol": 36.5, "changing_bonds_ang": ["B–O 2.10"]}, {"between": ["intermediate 1", "an intermediate with the bond broken and nothing in its place"], "is_a_saddle": true, "energy_kJ_per_mol": 38.5, "changing_bonds_ang": ["F–H 1.49", "O–H 1.48", "O–H 1.05", "O–H 1.14", "O–H 1.30", "O–H 1.02"]}, {"between": ["the reactants' complex", "an intermediate with the bond broken and nothing in its place"], "is_a_saddle": true, "energy_kJ_per_mol": 66.8, "changing_bonds_ang": ["B–F 2.17"]}]}, "starts_in_the_search": 10031, "series": ["B⁻–F, with OH or F on the centre, in which what changes is the number of F groups on the centre", "[B(OH)₂F–F]⁻ with each etchant"], "structures_ang": {"the separate cluster": ["O 0.161 1.360 0.283", "B -0.046 -0.027 -0.059", "O 0.743 -0.833 0.843", "F 0.315 -0.284 -1.442", "F -1.452 -0.382 0.018", "H -0.343 1.941 -0.304", "H 0.623 -1.775 0.660"], "the reactants' complex": ["O -0.039 1.278 1.416", "B 1.308 1.273 0.937", "O 1.521 0.326 -0.242", "F 2.238 0.843 1.918", "F 1.650 2.561 0.476", "O -0.730 -2.046 -1.787", "F 0.997 -2.008 0.214", "O -1.831 2.047 -0.491", "O -0.177 0.636 -2.185", "O -0.707 -1.329 2.093", "H -0.316 0.386 1.731", "H 0.904 0.525 -1.028", "H -0.073 -2.124 -1.047", "H -0.879 1.134 -1.699", "H 1.345 -0.686 -0.016", "H -2.682 1.628 -0.294", "H -1.234 1.785 0.258", "H -0.466 -0.308 -2.163", "H -0.408 -2.643 -2.478", "H -0.360 -1.595 2.957", "H -0.060 -1.686 1.429"], "saddle 1": ["O -0.905 2.134 1.125", "B -0.413 1.066 1.844", "O 0.832 0.500 1.677", "F -0.900 0.977 3.132", "F -1.557 -0.399 1.095", "O 1.894 0.786 -0.867", "F -0.298 2.066 -1.468", "O -1.381 -0.106 -1.335", "O 0.714 -1.646 -1.554", "O -0.035 -2.575 0.946", "H -0.603 2.178 0.186", "H 1.241 0.641 0.794", "H 2.725 1.254 -1.033", "H 1.163 1.376 -1.193", "H -0.956 0.854 -1.449", "H -1.526 -0.222 -0.308", "H -0.621 -0.750 -1.540", "H 1.327 -0.904 -1.355", "H 0.559 -2.085 -0.681", "H -0.638 -1.799 1.081", "H -0.619 -3.346 0.903"], "intermediate 1": ["O 1.584 -1.106 0.760", "B 1.317 -2.037 -0.192", "O 0.955 -1.853 -1.476", "F 1.427 -3.332 0.222", "F -2.455 -1.172 -0.132", "O -1.000 -0.698 2.156", "F -2.062 0.836 -1.192", "O -0.979 1.914 1.070", "O 0.408 0.634 -2.210", "O 1.529 1.518 0.165", "H 1.591 -0.153 0.478", "H 0.781 -0.906 -1.758", "H -1.549 -0.974 1.391", "H -0.090 -0.915 1.879", "H -2.285 -0.248 -0.642", "H -1.422 1.656 0.230", "H -1.014 1.085 1.600", "H -0.527 0.734 -1.908", "H 0.924 1.107 -1.522", "H 2.207 2.115 0.515", "H 0.661 1.795 0.566"], "saddle 2": ["O 0.290 0.938 1.306", "B 1.585 0.950 0.807", "O 2.432 -0.135 0.817", "F 2.205 2.174 0.901", "F 1.041 -2.481 0.581", "O -1.724 1.961 -0.305", "F -0.791 -1.552 1.582", "O 0.189 -1.347 -1.826", "O 1.244 1.073 -1.210", "O -2.269 -0.771 -0.631", "H -0.093 0.042 1.439", "H 1.980 -1.004 0.769", "H -1.011 1.732 0.336", "H -2.361 2.489 0.200", "H 0.115 -2.064 1.097", "H -0.735 -1.171 -1.527", "H 0.569 -1.868 -1.089", "H 0.547 1.722 -1.399", "H 0.862 0.199 -1.497", "H -2.193 0.208 -0.560", "H -1.883 -1.094 0.210"], "the products' complex": ["O 0.718 0.731 -1.475", "B 0.845 -0.725 -1.553", "O 0.041 -1.235 -2.615", "F 2.228 -1.034 -1.660", "F 2.040 1.847 0.158", "O 1.512 -0.265 1.867", "F -1.904 -0.914 0.399", "O 0.407 -1.383 -0.232", "O -1.089 0.061 2.716", "O -1.901 1.275 -1.040", "H -0.229 1.013 -1.364", "H 0.037 -2.203 -2.634", "H 1.788 0.569 1.432", "H 0.636 -0.060 2.279", "H 0.917 -1.024 0.568", "H -0.603 -1.225 0.002", "H 1.456 1.358 -0.578", "H -1.382 0.983 2.779", "H -1.475 -0.276 1.865", "H -2.034 2.034 -0.453", "H -2.007 0.474 -0.460"]}, "run_times": ["search by a learned potential (OrbMol-v2) plus a model of solvation, 2 runs (14 to 21 atoms): 386 to 912 s each on 16 vCPUs (AMD EPYC).", "convergence of saddles, with the descents to their ends, by B3LYP-D4 in C-PCM water, in PySCF, 5 runs (21 atoms): 144 to 1,034 s each on 8 vCPUs (AMD EPYC, Intel Xeon).", "relaxation of the lowest candidates by B3LYP-D4 in C-PCM water, in PySCF, 3 runs (21 atoms): 287 to 490 s each on 8 vCPUs (AMD EPYC, Intel Xeon).", "vibrations by B3LYP-D4 in C-PCM water, in PySCF, 6 runs (21 atoms): 323 to 442 s each on 16 vCPUs (AMD EPYC, Intel Xeon).", "def2-TZVPD single points in PySCF, in four functionals in SMD water, and in ωB97M-V also in C-PCM and a vacuum, 14 runs (2 to 21 atoms): 11 to 586 s each on 4 vCPUs (AMD EPYC, Intel Xeon).", "search by a learned potential (OrbMol-v2) plus a model of solvation, 4 runs (2 to 8 atoms): 10 to 44 s each on 4 vCPUs (AMD EPYC).", "relaxation of the lowest candidates by B3LYP-D4 in C-PCM water, in PySCF, 5 runs (2 to 14 atoms): 12 to 144 s each on 4 vCPUs (AMD EPYC).", "vibrations by B3LYP-D4 in C-PCM water, in PySCF, 5 runs (2 to 14 atoms): 7 to 233 s each on 4 vCPUs (AMD EPYC)."]}